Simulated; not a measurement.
{"formula": "HfGe2F8", "space_group": "C2/m", "property": "phonon spectrum", "method": {"name": "harmonic phonons by finite displacements in r²SCAN+rVV10", "program": "Our DFT code for the forces and phonopy 4.13 for the interpolation, with our own scripts for the force constants and sums", "known_error": "In our tests of r²SCAN, 11 of 136 crystals with a measured structure had an imaginary mode, and in 7 crystals whose lowest mode was at 20i to 73i cm⁻¹, VASP's lay within 9 cm⁻¹ of it."}, "notes": ["The force constants are from frozen waves at 6 distinct wavevectors, on a superlattice that is at least 10 Å across.", "The LO–TO splitting is from Born charges and ε∞ found by perturbation theory in our DFT code with r²SCAN.", "The optical frequencies at Γ are without the shift of the longitudinal modes.", "The zone's boundary is listed only where a wave doubles the cell.", "The dispersion's lines are in the reciprocal axes of the conventional cell, and run from Γ up to the wave that doubles the primitive cell. A point with * is interpolated, which is least sure for the lowest branches, and can make a real mode imaginary. At ζ = 0 the longitudinal modes have their shift for that direction.", "A negative frequency is an imaginary one.", "Wavevectors q are in the reciprocal axes of the conventional cell.", "The values leave out spin–orbit coupling.", "The remaining notes are on the crystal's structure and ground state.", "The gap of a halide in r²SCAN+rVV10 is typically 25 to 35% too narrow, by our tests."], "caution": "Some of these results are doubtful; see the notes after them.", "structure": {"cell": {"a": 9.212, "b": 7.24, "c": 5.093, "beta": 104.22}, "sites": [["Hf", "2a", 0, 0, 0], ["Ge", "4i", 0.3565, 0, 0.7154], ["F", "4i", 0.1309, 0, 0.7346], ["F", "4i", 0.3843, 0, 0.0846], ["F", "8j", 0.1279, 0.1963, 0.218]], "relaxed_in": "r²SCAN+rVV10", "starting_structure": "a calculated one from the Alexandria database"}, "values": {"has_imaginary_modes": true, "most_imaginary_frequency_cm-1": -52, "most_imaginary_at": "q = (1, 0, 1/2)", "highest_frequency_cm-1": 620, "optical_frequencies_at_gamma_cm-1": [54, 54, 66, 91, 100, 100, 100, 117, 118, 138, 149, 173, 177, 184, 188, 219, 241, 248, 254, 278, 284, 319, 404, 411, 435, 444, 444, 491, 522, 600], "highest_longitudinal_frequency_at_gamma_cm-1": 619, "frequencies_at_zone_boundary_cm-1": {"q = (1, 0, 1/2)": [-52, -41, 19, 37, 50, 69, 79, 85, 101, 106, 118, 131, 139, 149, 162, 183, 192, 214, 234, 235, 255, 265, 269, 301, 312, 407, 414, 434, 452, 479, 522, 564, 591], "q = (1, 0, 0)": [-47, -38, 46, 47, 56, 67, 67, 93, 94, 106, 112, 126, 131, 143, 181, 184, 186, 206, 224, 226, 266, 269, 287, 293, 322, 404, 416, 436, 461, 484, 500, 549, 597], "q = (0, 0, 1/2)": [-22, 25, 36, 54, 70, 76, 86, 90, 102, 103, 104, 126, 150, 159, 161, 178, 183, 204, 214, 238, 255, 257, 270, 299, 313, 404, 411, 437, 445, 447, 508, 599, 615], "q = (1/2, 1/2, 0)": [12, 38, 64, 70, 70, 83, 90, 98, 102, 115, 126, 137, 163, 163, 179, 185, 198, 202, 207, 232, 260, 262, 280, 309, 311, 405, 415, 430, 469, 490, 535, 541, 593], "q = (1/2, 1/2, 1/2)": [33, 42, 48, 71, 72, 77, 94, 99, 110, 112, 128, 137, 158, 161, 167, 170, 200, 201, 211, 237, 238, 271, 280, 295, 312, 403, 415, 431, 471, 481, 521, 558, 605]}, "dispersion_cm-1": {"(ζ, 0, 0)": {"ζ = 0": [0, 0, 0, 54, 54, 91, 100, 100, 101, 117, 118, 128, 138, 173, 177, 181, 188, 218, 241, 248, 254, 263, 278, 285, 319, 411, 434, 435, 444, 491, 514, 546, 600], "ζ = 1/2*": [22, 22, 46, 48, 67, 80, 87, 93, 100, 106, 120, 136, 137, 152, 178, 189, 190, 209, 221, 235, 262, 265, 277, 307, 309, 418, 425, 427, 443, 490, 505, 544, 605], "ζ = 1": [-47, -38, 46, 47, 56, 67, 67, 93, 94, 106, 112, 126, 131, 143, 181, 184, 186, 206, 224, 226, 266, 269, 287, 293, 322, 404, 416, 436, 461, 484, 500, 549, 597]}, "(0, ζ, 0)": {"ζ = 0": [0, 0, 0, 54, 66, 91, 100, 100, 101, 117, 118, 138, 149, 170, 177, 184, 188, 219, 241, 248, 254, 266, 278, 284, 319, 404, 435, 443, 444, 491, 522, 563, 600], "ζ = 1/2*": [-31, 38, 60, 70, 73, 83, 86, 104, 114, 117, 120, 124, 154, 160, 169, 186, 191, 208, 215, 236, 255, 268, 284, 293, 321, 405, 420, 431, 473, 489, 539, 541, 593], "ζ = 1": [-47, -38, 46, 47, 56, 67, 67, 93, 94, 106, 112, 126, 131, 143, 181, 184, 186, 206, 224, 226, 266, 269, 287, 293, 322, 404, 416, 436, 461, 484, 500, 549, 597]}, "(0, 0, ζ)": {"ζ = 0": [0, 0, 0, 54, 54, 79, 91, 100, 100, 101, 117, 118, 138, 150, 173, 177, 188, 202, 224, 241, 248, 254, 278, 290, 319, 404, 411, 435, 444, 445, 491, 600, 619], "ζ = 1/4*": [-9, 22, 34, 39, 70, 71, 87, 95, 96, 101, 116, 123, 144, 156, 166, 177, 182, 209, 216, 241, 252, 256, 274, 294, 316, 404, 411, 436, 443, 448, 500, 599, 617], "ζ = 1/2": [-22, 25, 36, 54, 70, 76, 86, 90, 102, 103, 104, 126, 150, 159, 161, 178, 183, 204, 214, 238, 255, 257, 270, 299, 313, 404, 411, 437, 445, 447, 508, 599, 615]}}, "density_of_states": {"bin_width_cm-1": 40, "percent_of_modes": [5, 11, 13, 10, 10, 9, 9, 7, 0, 0, 9, 5, 4, 2, 4, 1], "percent_imaginary": 1.3}, "mean_frequency_cm-1": null, "zero_point_energy_meV_per_atom": null, "vibrational_entropy_J_per_K_mol_atoms": null, "isochoric_heat_capacity_J_per_K_mol_atoms": null}, "ground_state": {"method": "r²SCAN+rVV10", "program": "our DFT code", "energy_above_hull_meV_per_atom": 76, "magnetic_order": "none"}, "notes_on_the_results": {"notes": ["There are imaginary modes at 3 of the 6 wavevectors that were calculated. The lowest calculated mode is 52i cm⁻¹ at q = (1, 0, 1/2). It has 56% of its kinetic energy on F and 41% on Ge, and moves the atoms mostly along b. F moves furthest. So the crystal would distort at 0 K, unless zero-point motion prevents it. Heat can make such a structure stable, which harmonic phonons can't show.", "The sums over the modes don't count as values, since they need every mode to be real. With every imaginary mode, which is 1.3% of all, taken as a real one of the same size, the sums over the zone give a mean frequency of 235 cm⁻¹, a zero-point energy of 43.6 meV per atom, and at 298 K an entropy of 31.1 and a heat capacity of 21.7 J/(K·mol of atoms). The lowest gap in the spectrum runs from 322 to 403 cm⁻¹."]}, "run_times": {"this_property": ["Our DFT code, r²SCAN+rVV10 single point, 23 runs (11 atoms, 64 k-points): 11 to 32 s each on 4 vCPUs (AMD EPYC), summing to 6.7 min.", "Our DFT code, r²SCAN+rVV10 single point, 69 runs (22 atoms, 32 k-points): 6 to 15 s each on 16 vCPUs (AMD EPYC), summing to 11 min.", "Our DFT code, r²SCAN DFPT permittivity and Born charges with their ground state (11 atoms, 60 k-points, further k-points of its own for the field's response): 60 s on 4 vCPUs (Intel Xeon Platinum 8488C).", "phonopy, phonon spectrum and thermal properties from given force constants (11 atoms): 8 s on 4 vCPUs (Intel Xeon).", "phonopy, phonon density of states from given force constants (11 atoms): 3 s on 4 vCPUs (Intel Xeon).", "phonopy, phonon dispersion from given force constants (11 atoms): 1 s on 4 vCPUs (Intel Xeon).", "Together these used 3.5 vCPU-hours."]}}